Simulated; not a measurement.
{"formula": "Y2AlSi", "space_group": "Pmc2_1", "property": "electric field gradients and quadrupole couplings", "method": {"name": "r²SCAN", "program": "dft", "known_error": "These runs use the DFT code's usual PAW data, as the ground state did."}, "notes": ["The gradients are for atoms at rest. Vzz is the tensor's principal value of largest size. A coupling is the size of eQVzz/h, for the isotope's tabulated quadrupole moment Q (Stone, IAEA, INDC(NDS)-0833, 2021). A site's number counts its element's sites in the structure's order.", "The gradients are those of the magnetic state, whose order, uneven filling of the orbitals or slight distortion can give a site a gradient or an asymmetry that the structure's symmetry forbids. Where it makes a site's atoms differ, the largest is given. An NQR line leaves out the hyperfine field of that order, which would split it."], "caution": "Some of these results are doubtful; see the notes after them.", "values": {"sites": {"Y1": {"Vzz_1e21_V_per_m2": -2.19, "asymmetry": 0.43}, "Y2": {"Vzz_1e21_V_per_m2": -2.99, "asymmetry": 0.54}, "Al": {"Vzz_1e21_V_per_m2": 1.26, "asymmetry": 0.87, "Vzz_axis": "along a", "isotope": "27Al", "quadrupole_coupling_size_MHz": 4.48, "highest_NQR_line_MHz": 1.21}, "Si": {"Vzz_1e21_V_per_m2": -0.91, "asymmetry": 0.1}}}, "structure": {"cell": {"a": 3.993, "b": 5.836, "c": 8.05}, "sites": [["Y", "2a", 0, 0.1291, 0], ["Y", "2b", 0.5, 0.3607, 0.3584], ["Al", "2a", 0, 0.3742, 0.6441], ["Si", "2b", 0.5, 0.1263, 0.7163]], "relaxed_in": "r²SCAN", "starting_structure": "a guess, made by putting other elements into another crystal's structure, and relaxing or resizing it with learned potentials"}, "ground_state": {"method": "r²SCAN", "program": "dft", "energy_above_hull_meV_per_atom": 8, "magnetic_order": "antiferromagnetic"}, "notes_on_the_results": {"notes": ["By Löwdin's projections in the DFT code, Al's p orbital along the axis of Vzz holds 0.70 electrons, and the two across it 0.89 each on average. These counts move charge from anions to cations, so they compare only between sites with like neighbours, and to about 0.03 electron. In our tests an imbalance of under 0.2 electron followed the gradient poorly.", "At Y1, Y2 and Si, a coarser mesh of k-points may change the gradient by up to a quarter, or by 0.04 × 10²¹ V/m² where it is small.", "Where the asymmetry is near 1, Vzz's sign and axis say little.", "The remaining notes are on the crystal's structure and ground state.", "The crystal lies 8 meV per atom above another structure of this formula, one built by analogy with a form of Pr₂AlSi, in space group Amm2.", "Only some starts reach its moments, and DFT often gives such a metal moments that the real one lacks, so this one's may not be real."]}, "run_times": {"this_property": ["r²SCAN single point with electric field gradients (16 atoms, 480 k-points, spin-polarised): 92 s on 16 vCPUs (Intel Xeon).", "r²SCAN single point with electric field gradients on a coarser k-mesh as a check (16 atoms, 264 k-points, spin-polarised): 5.9 min on 4 vCPUs (Intel Xeon).", "r²SCAN single point, 2 runs (16 atoms, 270 k-points, spin-polarised): 64 to 80 s each on 16 vCPUs (AMD EPYC).", "Together these used 87 vCPU-minutes."]}}